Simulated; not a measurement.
{"formula": "Tl3ScSb2Se6", "space_group": "C2/m", "property": "spin–orbit splittings at the band edges", "method": {"name": "r²SCAN with spin–orbit coupling", "program": "dft", "known_error": "In our tests on 11 semiconductors with no atom heavier than tellurium, r²SCAN's split-off energies were typically 5% under the measured ones (in Carrier and Wei, arXiv:cond-mat/0403409), while its gaps are usually too narrow, and its spin splittings have had only one test against measurement (Sakano et al., arXiv:1205.3005)."}, "notes": ["The bands, and so the gap, were made self-consistent with spin–orbit coupling, with no atom moved.", "The crystal has an inversion, which with time reversal keeps every level twofold, so no band's spins are split.", "Coordinates of k are in the reciprocal axes of the conventional cell.", "The remaining notes are on the crystal's structure and ground state.", "Without spin–orbit coupling, a narrow gap in r²SCAN+rVV10 of a compound of Sb, Te, Hg or Tl can be too wide as well as too narrow.", "With spin–orbit coupling a gap in r²SCAN+rVV10 is usually too narrow, so it needn't be nearer the real one than the gap without."], "structure": {"cell": {"a": 7.092, "b": 12.274, "c": 7.919, "beta": 107.35}, "sites": [["Tl", "2a", 0, 0, 0], ["Tl", "4g", 0, 0.3309, 0], ["Sc", "2d", 0, 0.5, 0.5], ["Sb", "4h", 0, 0.1665, 0.5], ["Se", "4i", 0.2491, 0, 0.7058], ["Se", "8j", 0.2277, 0.3401, 0.7041]], "relaxed_in": "r²SCAN+rVV10", "starting_structure": "a calculated one from the Alexandria database"}, "values": {"r²SCAN_gap_without_the_coupling_eV": 0.82, "r²SCAN_gap_with_the_coupling_eV": 0.63, "valence_top_at": "zone-boundary point k = (0, 0, 0.5)", "conduction_bottom_at": "zone-boundary point k = (0, 1, 0)", "valence_spin_splitting_meV": 0, "valence_spin_splitting_coefficient_α_eV_Å": 0, "conduction_spin_splitting_meV": 0, "conduction_spin_splitting_coefficient_α_eV_Å": 0}, "ground_state": {"method": "r²SCAN+rVV10", "program": "dft", "energy_above_hull_meV_per_atom": 1, "magnetic_order": "none"}, "notes_on_the_results": {"notes": ["Without the coupling, neither edge is a threefold level that lies clear of the other bands, so no split-off energy is given."]}, "run_times": {"this_property": ["r²SCAN single point, 2 runs (12 atoms): 16 s (30 k-points) and 19 s (135 k-points) on 4 vCPUs.", "r²SCAN single point with band energies, 2 runs (12 atoms, 84 k-points): 10 s (bands at 47 k-points) and 14 s (bands at 137 k-points) on 16 vCPUs (AMD EPYC).", "r²SCAN+SOC single point with band energies (12 atoms, 48 k-points, with a search for the band edges over many further k-points): 14 s on 16 vCPUs (AMD EPYC).", "Together these used 12 vCPU-minutes."]}}